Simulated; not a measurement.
{"formula": "Ba3Mn2HfO9", "space_group": "P6_3/mmc", "property": "lattice thermal conductivity", "of": {"temperature_K": 300}, "method": {"name": "the phonons' Boltzmann equation with three-phonon, four-phonon and isotope scattering but none by spins, and wave-like tunnelling between branches, on forces from r²SCAN+U", "program": "The DFT code, phono3py 4.13 and FourPhonon 1.3, with our own scripts for the force constants", "known_error": "In our test of r²SCAN near 300 K on 44 crystals that are bonded in three dimensions, it lay typically 13% above single crystals' measured values and 50% above polycrystals', and one in ten was off by a factor of 2. None of those was a metal or a magnet, or held hydrogen."}, "notes": ["The crystal is taken as perfectly ordered, and any mixing of its elements on one kind of site, as in a solid solution, would usually lower the conductivity, and greatly if their masses differ widely.", "The conductivity is a mean over directions, for the perfect lattice as it is at 0 K, whether or not that survives to this temperature.", "The force constants were fitted to the forces in 44 randomly displaced supercells, with Born charges found by perturbation theory with PBEsol+U, on the crystal as relaxed in that, with a U of 3.9 eV on Mn.", "The forces are those of the antiferromagnetic state that was calculated, at 0 K. Heat that the spins carry is left out, and so is their scattering of phonons. That scattering would lower the lattice's part, above all where the spins are disordered. In our test at 300 K, MnF₂, MnO and MnTe, and NiO and Fe₂O₃ with a U, came out at 0.7 to 1.4 times their measured conductivities, but Cr₂O₃ at 3.4 times.", "The strongest bonds set the cubic forces' share, which says little of a loosely held atom.", "The carriers' medians are weighted by the heat that each mode carries, and that of the free path needn't be the product of the other two. These medians follow whichever modes still carry the heat, so more scattering can raise them.", "Branches are counted from the lowest at each wavevector.", "The phonons' mesh has 147 wavevectors, and a listed mode's share of the heat is that of all its equivalent wavevectors together. The modes nearest Γ also stand for the longer waves that the mesh misses, so their shares, and those of the lowest frequencies, depend on the mesh.", "Tunnelling between branches is in the conductivity, and is left out of the shares of the heat and of the medians.", "An element's sites are numbered in the order in which the structure lists them.", "The heat capacity and the diffusivity too are the vibrations' alone.", "Wavevectors q are in the reciprocal axes of the conventional cell.", "The values leave out spin–orbit coupling.", "The remaining notes are on the crystal's structure and ground state.", "In our tests on oxides, the gap in r²SCAN with a U missed measured ones by 0.5 eV on average, and was about as often too wide as too narrow.", "r²SCAN+U can choose the wrong magnetic order, or give one to a crystal that really has none."], "structure": {"cell": {"a": 5.73, "c": 14.01}, "sites": [["Ba", "2b", 0, 0, 0.25], ["Ba", "4f", "1/3", "2/3", 0.0947], ["Mn", "4f", "1/3", "2/3", 0.6588], ["Hf", "2a", 0, 0, 0], ["O", "6h", 0.522, 0.044, 0.25], ["O", "12k", 0.172, 0.344, 0.5845]], "relaxed_in": "r²SCAN+U (U = 1.7 eV on Mn)", "starting_structure": "a guess, made by putting other elements into another crystal's structure, and relaxing or resizing it with learned potentials"}, "values": {"conductivity_W_per_m_K": 6.2, "conductivity_by_axis_W_per_m_K": {"a": 6.0, "b": 6.0, "c": 6.7}, "isotopically_pure_conductivity_W_per_m_K": 6.3, "conductivity_in_100_nm_grains_W_per_m_K": 3.8, "conductivity_by_axis_within_one_100_nm_grain_W_per_m_K": {"a": 3.7, "b": 3.7, "c": 4.2}, "frequency_below_which_heat_is_carried_in_100_nm_grains_cm-1": {"50%": 72, "90%": 291}, "percent_of_heat_by_the_lowest_three_branches_in_100_nm_grains": 44, "lattice_thermal_diffusivity_mm2_per_s": 2.5, "isochoric_heat_capacity_MJ_per_m3_K": 2.49, "heat_carriers": {"median_free_path_nm": 75, "median_speed_km_per_s": 3.1, "median_lifetime_ps": 16, "percent_of_heat_capacity_that_carries_half_the_heat": 0.57}, "frequency_below_which_heat_is_carried_cm-1": {"50%": 58, "90%": 231}, "percent_of_heat_by_frequency_cm-1": {"0 to 50": 26, "50 to 100": 51, "100 to 150": 6, "150 to 200": 5, "200 to 250": 4, "250 to 300": 2, "300 to 350": 2, "over 350": 4}, "percent_of_heat_by_branch": {"1": 17, "2": 20, "3": 22, "4": 3, "5": 10, "6": 1, "7 to 90": 26}, "modes_that_carry_the_most_heat": [{"branch": 3, "at": "q = (1/7, 0, 0)", "equivalent_wavevectors": 6, "frequency_cm-1": 58, "speed_km_per_s": 5.7, "lifetime_ps": 27, "percent_of_heat": 12.2}, {"branch": 5, "at": "q = (1/7, 0, 1/3)", "equivalent_wavevectors": 12, "frequency_cm-1": 72, "speed_km_per_s": 4.9, "lifetime_ps": 17, "percent_of_heat": 9.4}, {"branch": 3, "at": "q = (0, 0, 1/3)", "equivalent_wavevectors": 2, "frequency_cm-1": 50, "speed_km_per_s": 5.8, "lifetime_ps": 52, "percent_of_heat": 7.6}, {"branch": 2, "at": "q = (1/7, 0, 1/3)", "equivalent_wavevectors": 12, "frequency_cm-1": 44, "speed_km_per_s": 3.1, "lifetime_ps": 31, "percent_of_heat": 7.1}, {"branch": 1, "at": "q = (1/7, 0, 1/3)", "equivalent_wavevectors": 12, "frequency_cm-1": 42, "speed_km_per_s": 3.2, "lifetime_ps": 25, "percent_of_heat": 5.7}, {"branch": 2, "at": "q = (1/7, 0, 0)", "equivalent_wavevectors": 6, "frequency_cm-1": 34, "speed_km_per_s": 3.3, "lifetime_ps": 36, "percent_of_heat": 5.6}, {"branch": 1, "at": "q = (1/7, 0, 0)", "equivalent_wavevectors": 6, "frequency_cm-1": 31, "speed_km_per_s": 3.1, "lifetime_ps": 34, "percent_of_heat": 4.7}, {"branch": 2, "at": "q = (1/7, 1/7, 1/3)", "equivalent_wavevectors": 12, "frequency_cm-1": 61, "speed_km_per_s": 2.7, "lifetime_ps": 14, "percent_of_heat": 1.9}], "heat_capacity_weighted_anharmonic_linewidth_percent_of_frequency": 1.3, "cubic_forces_at_classical_thermal_displacements_percent_of_harmonic": 13, "four_phonon_percent_of_heat_carrying_phonons_scattering": 5, "tunnelling_percent_of_conductivity": 7}, "ground_state": {"method": "r²SCAN+U", "program": "dft", "energy_above_hull_meV_per_atom": 3, "magnetic_order": "antiferromagnetic"}, "notes_on_the_results": {"notes": ["The conductivity would be 5% higher without four-phonon scattering, and unchanged in the relaxation-time approximation.", "Our own correction for the longest sound waves, which phono3py's mesh samples poorly, gives 20% of the conductivity.", "The grains' walls are taken to scatter every phonon. The conductivity in grains includes 0.42 W/(m K) of tunnelling, which was calculated again with the walls' scattering added to the modes' widths. The values by axis within one grain include tunnelling.", "Tunnelling isn't calculated again for the mean values without four-phonon scattering and with one isotope of each element, but is held at 0.42 W/(m K).", "By the fitted force constants, the lowest optical mode at Γ is 64 cm⁻¹, moving the atoms mostly perpendicular to c, with 48% of its kinetic energy on Ba (48% on Ba2), 33% on Hf and 13% on O (12% on O2); and the lowest mode of the waves that double the cell, at A, is 39 cm⁻¹, moving the atoms mostly perpendicular to c, with 51% of its kinetic energy on Ba (36% on Ba2 and 15% on Ba1), 23% on Hf, 16% on O (11% on O2) and 11% on Mn. Under 40 cm⁻¹ the fit can be off by tens of cm⁻¹, and can hide a weak instability. A mode can be low because its atoms are heavy, so these shares needn't show which atom is held most loosely.", "A separate calculation of its harmonic spectrum, by frozen waves, found no imaginary mode at its own wavevectors."]}, "run_times": {"this_property": ["Drawing of randomly displaced supercells: 3 s on 4 vCPUs (AMD EPYC).", "r²SCAN+U single point, 48 runs (spin-polarised): from 22 s (90 atoms, 3 k-points) to 1.9 min (150 atoms, 6 k-points) on 16 vCPUs (AMD EPYC), summing to 40 min.", "PBEsol+U single point (30 atoms, 32 k-points, spin-polarised): 29 s on 4 vCPUs (AMD EPYC).", "PBEsol+U single point (30 atoms, 147 k-points, spin-polarised): 17 s on 16 vCPUs (AMD EPYC).", "PBEsol+U relaxation (30 atoms, 32 k-points, spin-polarised, 7 steps): 22 s on 16 vCPUs (AMD EPYC).", "PBEsol+U single point with band energies, 2 runs (30 atoms, 147 k-points, spin-polarised): 26 s (bands at 17 k-points) and 44 s (bands at 39 k-points) on 16 vCPUs (AMD EPYC).", "PBEsol+U DFPT permittivity and Born charges with their ground state (30 atoms, 50 k-points, further k-points of its own for the field's response, spin-polarised): 83 s on 16 vCPUs (AMD EPYC).", "phono3py and FourPhonon, phonon Boltzmann transport with three-phonon scattering and randomly sampled four-phonon processes, after a fit of force constants to given forces (30 atoms, 147 three-phonon q-points): 3.6 min on 16 vCPUs (AMD EPYC).", "Together these used 13 vCPU-hours."]}}